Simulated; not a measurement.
{"formula": "W2Rh4Pt3", "space_group": "C2/m", "property": "optical response and colour of a metal", "method": {"name": "r²SCAN", "program": "dft", "known_error": "In our tests on 21 metals, its reflectance near 633 nm missed the measured one by 4 percentage points in the median, but by 19 to 28 in copper, TiN and AuAl₂, and in an earlier test by 38 in VN."}, "notes": ["The spectrum is that of independent particles, without local fields or spin–orbit coupling. The free electrons' damping isn't calculated, but taken as 0.1 eV. The transitions between bands are smeared by 0.1 eV, and their lifetimes, which would smooth peaks and dips, are left out.", "A reflectance is a flat surface's at normal incidence, and the colour is that of its mirror reflection in daylight. They and ε are means over polarisations. The film is free-standing and has that mean ε, and the sunlight is AM1.5G. The sphere is far smaller than the wavelength, and a value for a range is a mean over photon energy.", "The lowest plasmon is taken as the first energy at which ε₁ rises through zero with an ε₂ under 2, or under 5 if that zero is sharp."], "structure": {"cell": {"a": 11.712, "b": 3.904, "c": 6.093, "beta": 108.5}, "sites": [["W", "4i", 0.3365, 0, 0.997], ["Rh", "4i", 0.218, 0, 0.312], ["Rh", "4i", 0.4434, 0, 0.6764], ["Pt", "2a", 0, 0, 0], ["Pt", "4i", 0.1159, 0, 0.6696]], "relaxed_in": "r²SCAN", "starting_structure": "a calculated one from the Alexandria database"}, "values": {"unscreened_plasma_energy_of_free_electrons_eV": 4.31, "least_unscreened_plasma_energy_over_polarisations_eV": 3.17, "polarisation_of_plasmon_and_onset": "in the direction in which the crystal conducts best", "lowest_plasmon_eV": null, "interband_onset_eV": null, "reflectance_percent": {"450 nm": 66, "550 nm": 67, "633 nm": 68, "650 nm": 68}, "permittivity_at_633_nm": {"ε1": -10, "ε2": 39}, "interband_ε2": {"0.5 eV": 162, "0.75 eV": 90, "1 eV": 64, "1.25 eV": 49, "1.5 eV": 47, "2 eV": 37, "3 eV": 24, "5 eV": 7.8}, "plasmonic_quality_−ε1/ε2_at_633_nm": 0.26, "colour_CIELAB": {"L*": 85, "a*": 1, "b*": 1, "C*": 1}, "sunlight_absorbed_by_an_opaque_piece_percent": 29, "daylight_through_a_10_nm_film_percent": 11, "width_of_hyperbolic_range_eV": 0.0, "absorption_of_a_small_sphere_in_water_um2_per_um3": {"400 to 700 nm": 8.4, "700 to 1350 nm": 2.7}, "mean_interband_ε2_from_800_to_2500_nm": 73}, "ground_state": {"method": "r²SCAN", "program": "dft", "energy_above_hull_meV_per_atom": 67, "magnetic_order": "none"}, "notes_on_the_results": {"notes": ["The free electrons' plasma energy is 4.31 eV (5.1 along b, 4.4 at 29° from a and 3.2 at 11° from c). The plasmon is given for light polarised in the direction in which the crystal conducts best. That polarisation's ε₁ first rises through zero at 9.58 eV, but with an ε₂ of 3.1 that is too damped to count as a plasmon. With such a loss a zero counts only if its width is under a fifth of its energy, and this one's width is 5.79 eV. That polarisation has no plasmon up to 24 eV.", "For light polarised in the direction in which the crystal conducts best, the ε₂ of the transitions between bands is already over 1 at 0.3 eV, the lowest energy that is looked at, so no onset is given.", "At 633 nm, depending on the polarisation, the reflectance runs from 67 to 71%, a contrast of 4 points.", "The absorption of a small sphere of it in water has no strong, clear peak between 0.5 and 5 eV, but rises to 56 μm² per μm³ by 5 eV. The sphere's plasmon needs ε₁ near −3.5 and a small ε₂.", "From 0.60 eV to 1.72 eV, ε₁ is negative for one polarisation and positive for another. But to count as hyperbolic it has to be larger in size than ε₂ in both, and no such range is 0.05 eV wide. Within that stretch it comes nearest at 1.40 eV, where ε is −19 + 42i along b and 8.6 + 56i at 17° from c."]}, "run_times": {"this_property": ["r²SCAN single point with independent-particle optics (9 atoms, 525 k-points, 163 bands, k·p interpolation between the k-points): 68 s on 16 vCPUs (Intel Xeon)."]}}